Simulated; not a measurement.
{"formula": "Na2SrHfS4", "space_group": "P2/m", "property": "effective masses", "method": {"name": "r²SCAN without spin–orbit coupling or phonons, as the bare bands' conductivity masses, averaged over each edge's carriers at 300 K", "program": "The DFT code and BoltzTraP2 26.3.1", "known_error": "In our tests against HSE06 with spin–orbit coupling, r²SCAN's mean masses were 8% off for the electrons of 12 semiconductors and 13% off for the holes of nine, which were mostly too light."}, "notes": ["A carrier's mass is the harmonic mean over directions.", "The distance to the next band is the least at one k-point, among the states within 0.1 eV of the edge.", "The remaining notes are on the crystal's structure and ground state.", "The gap in r²SCAN is typically 20 to 30% too narrow, by our tests."], "structure": {"cell": {"a": 6.97, "b": 3.917, "c": 7.045, "beta": 108.99}, "sites": [["Na", "1a", 0, 0, 0], ["Na", "1f", 0, 0.5, 0.5], ["Sr", "1e", 0.5, 0.5, 0], ["Hf", "1g", 0.5, 0, 0.5], ["S", "2m", 0.2716, 0, 0.7155], ["S", "2n", 0.2792, 0.5, 0.2864]], "relaxed_in": "r²SCAN", "starting_structure": "a calculated one from the Alexandria database"}, "values": {"electron_mass_mₑ": 0.66, "electron_masses_by_direction_mₑ": {"along b": 0.29, "at 2° from [101]": 1.1, "at 3° from [10−1]": 6.1}, "electron_density_of_states_mass_mₑ": 1.1, "effective_density_of_conduction_states_at_300_K_per_cm3": 2.9e+19, "conduction_bottom_at": "Γ", "distance_to_the_next_conduction_band_eV": 1.49, "hole_mass_mₑ": 0.81, "hole_masses_by_direction_mₑ": {"along b": 0.37, "at 2° from c": 1.1, "at 2° from the normal to the bc plane": 15}, "hole_density_of_states_mass_mₑ": 1.5, "effective_density_of_valence_states_at_300_K_per_cm3": 4.4e+19, "valence_top_at": "Γ", "distance_to_the_next_valence_band_eV": 0.18}, "ground_state": {"method": "r²SCAN", "program": "dft", "energy_above_hull_meV_per_atom": 76, "magnetic_order": "none"}, "run_times": {"this_property": ["r²SCAN single point with band energies (8 atoms, 54 k-points, bands at 91 k-points): 19 s on 4 vCPUs (Intel Xeon).", "r²SCAN single point with band energies, 4 runs (8 atoms, 54 k-points): from 5 s (bands at 253 k-points) to 11 s (bands at 320 k-points) on 16 vCPUs, summing to 35 s.", "BoltzTraP2, band interpolation and Boltzmann transport (8 atoms, 4 bands, 573 irreducible k-points): 10 s on 4 vCPUs (AMD EPYC).", "Together these used 11 vCPU-minutes."]}}